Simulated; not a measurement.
{"series": "Permittivity and gap: perovskite ATiO₃ with 2 Na for A and 2 Ta for Ti in 8 formula units, with its cations in a quasi-random order, stress-free", "what_changes": "A", "about": "These values are gathered from the members' own records, and the series may have further members that aren't given here. A pair of members is compared in the methods that have both. The methods disagree on it if two put it in opposite orders, each by more than any stated margin, and it's otherwise too close to tell if one is within that margin. Signs are counted likewise. A percentage is null where the mean size is within the margin. Agreement between methods doesn't show that they're right.", "quantities": [{"quantity": "1000 over the mean static permittivity", "methods_and_checks": [{"for": ["Ba"], "about": "DFT in VASP at 0 K, in small ordered cells, from structures that the learned potential PET-MAD proposed. Each functional has its own relaxations. A ferroelectric cell's permittivity is that of one frozen domain. So a dopant or strain that makes it more polar can lower it here, and yet raise it at room temperature, by bringing the Curie point nearer. No such permittivity has a check against measurements. Of the checks against measurements that bear on such cells, r²SCAN+rVV10 passed 2 and missed 3, as the members' records say. It missed the check of changes with doping and alloying. A doped cell is one arrangement in one shape of cell, either of which can decide the sign of a change."}, {"for": ["Ca"], "about": "DFT in VASP at 0 K, in small ordered cells, from structures that the learned potential PET-MAD proposed. Each functional has its own relaxations. A ferroelectric cell's permittivity is that of one frozen domain. So a dopant or strain that makes it more polar can lower it here, and yet raise it at room temperature, by bringing the Curie point nearer. No such permittivity has a check against measurements. Of the checks against measurements that bear on such cells, r²SCAN+rVV10 passed 2 and missed 3, as the members' records say. It missed the check of changes with doping and alloying. A doped cell is one arrangement in one shape of cell, either of which can decide the sign of a change. Undoped CaTiO₃'s permittivity in r²SCAN+rVV10 is about 290 to 590 along its axes, against a measured 170 at room temperature (quoted by Železný and others)."}, {"for": ["Sr"], "about": "DFT in VASP at 0 K, in small ordered cells, from structures that the learned potential PET-MAD proposed. Each functional has its own relaxations. A ferroelectric cell's permittivity is that of one frozen domain. So a dopant or strain that makes it more polar can lower it here, and yet raise it at room temperature, by bringing the Curie point nearer. No such permittivity has a check against measurements. Of the checks against measurements that bear on such cells, r²SCAN+rVV10 passed 2 and missed 3, as the members' records say. It missed the check of changes with doping and alloying. A doped cell is one arrangement in one shape of cell, either of which can decide the sign of a change. Undoped SrTiO₃ is slightly ferroelectric here in r²SCAN+rVV10 and PBEsol, but not in the LDA, so a change that undoes this can raise its permittivity. The real crystal isn't polar even when cold, because of its ions' quantum motion, which is left out here."}], "members": [{"member": "Ba", "note": "As the cell repeats, its added Na and Ta atoms form endless rows of sites under 4 Å apart. By formal charges, its ions' shifts give a polarisation in µC/cm² of 19.7 in r²SCAN+rVV10, 19.4 in PBEsol and 17.4 in the LDA. Its own record lists a doubt.", "r²SCAN+rVV10": 15.0, "PBEsol": 14.1, "LDA": 11.7}, {"member": "Ca", "note": "As the cell repeats, its added Na and Ta atoms form endless rows of sites under 4 Å apart. Its own record lists a doubt.", "LDA": 9.0}, {"member": "Sr", "note": "As the cell repeats, its added Na and Ta atoms form endless rows of sites under 4 Å apart. By formal charges, its ions' shifts give a polarisation in µC/cm² of 14.1 in r²SCAN+rVV10, 15.1 in PBEsol and 12.1 in the LDA. Its own record lists a doubt.", "r²SCAN+rVV10": 9.4, "PBEsol": 9.4, "LDA": 8.6}]}, {"quantity": "the permittivity between fields of ±1 MV/cm along the most polarisable axis", "methods_and_checks": ["DFT in VASP at 0 K, in small ordered cells, from structures that the learned potential PET-MAD proposed. Each functional has its own relaxations. Of the checks against measurements that bear on such cells, r²SCAN+rVV10 passed none and missed 1, as the members' records say. A doped cell is one arrangement in one shape of cell, either of which can decide the sign of a change."], "members": [{"member": "Ba", "note": "As the cell repeats, its added Na and Ta atoms form endless rows of sites under 4 Å apart. The field switches it in every functional. Its own record lists a doubt.", "r²SCAN+rVV10": 203.0, "PBEsol": 204.0, "LDA": 185.0}, {"member": "Ca", "note": "As the cell repeats, its added Na and Ta atoms form endless rows of sites under 4 Å apart. Its own record lists a doubt.", "LDA": 100.0}, {"member": "Sr", "note": "As the cell repeats, its added Na and Ta atoms form endless rows of sites under 4 Å apart. The field switches it in PBEsol. Its own record lists a doubt.", "r²SCAN+rVV10": 187.0, "PBEsol": 200.0, "LDA": 179.0}]}, {"quantity": "the gap, in eV", "methods_and_checks": ["DFT in VASP at 0 K, in small ordered cells, from structures that the learned potential PET-MAD proposed. Each functional has its own relaxations, but for the hybrids and any G₀W₀, which are on the r²SCAN+rVV10 structures. Of the checks against measurements that bear on such cells, HSE06 passed 1 and missed none, as the members' records say. A doped cell is one arrangement in one shape of cell, either of which can decide the sign of a change."], "members": [{"member": "Ba", "note": "As the cell repeats, its added Na and Ta atoms form endless rows of sites under 4 Å apart. Its own record lists a doubt.", "r²SCAN+rVV10": 2.6, "PBEsol": 2.19, "LDA": 2.05, "HSE06": 3.69, "dielectric-dependent hybrid": 3.78}, {"member": "Ca", "note": "As the cell repeats, its added Na and Ta atoms form endless rows of sites under 4 Å apart. Its own record lists a doubt.", "r²SCAN+rVV10": 2.9, "PBEsol": 2.53, "LDA": 2.51, "HSE06": 4.06, "dielectric-dependent hybrid": 4.09}, {"member": "Sr", "note": "As the cell repeats, its added Na and Ta atoms form endless rows of sites under 4 Å apart. Its own record lists a doubt.", "r²SCAN+rVV10": 2.54, "PBEsol": 2.16, "LDA": 2.1, "HSE06": 3.65, "dielectric-dependent hybrid": 3.7}], "agreement": {"margin": 0.02, "all methods": {"on_each_member's_sign": {"agree": 3, "disagree": 0}, "on_each_pair's_order": {"agree": 2, "disagree": 1}}, "PBEsol against r²SCAN+rVV10": {"on_each_member's_sign": {"agree": 3, "disagree": 0}, "on_each_pair's_order": {"agree": 3, "disagree": 0}, "mean_difference": -0.387, "mean_absolute_difference_as_percent_of_the_mean_size": 14.4, "mean_absolute_difference_in_changes_between_members_as_percent_of_their_mean_size": 11.1}, "LDA against r²SCAN+rVV10": {"on_each_member's_sign": {"agree": 3, "disagree": 0}, "on_each_pair's_order": {"agree": 2, "disagree": 1}, "mean_difference": -0.46, "mean_absolute_difference_as_percent_of_the_mean_size": 17.2, "mean_absolute_difference_in_changes_between_members_as_percent_of_their_mean_size": 44.4}, "HSE06 against r²SCAN+rVV10": {"on_each_member's_sign": {"agree": 3, "disagree": 0}, "on_each_pair's_order": {"agree": 3, "disagree": 0}, "mean_difference": 1.12, "mean_absolute_difference_as_percent_of_the_mean_size": 41.8, "mean_absolute_difference_in_changes_between_members_as_percent_of_their_mean_size": 19.4}, "dielectric-dependent hybrid against r²SCAN+rVV10": {"on_each_member's_sign": {"agree": 3, "disagree": 0}, "on_each_pair's_order": {"agree": 3, "disagree": 0}, "mean_difference": 1.18, "mean_absolute_difference_as_percent_of_the_mean_size": 43.9, "mean_absolute_difference_in_changes_between_members_as_percent_of_their_mean_size": 8.3}}}]}